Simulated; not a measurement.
{"formula": "Cu5Au4Zn2", "space_group": "P2/m", "property": "orbital make-up of the electronic states", "method": {"name": "r²SCAN, with Löwdin's projections of the states", "program": "our DFT code", "known_error": "In our tests on 61 crystals, our DFT code and VASP agreed within 0.05 eV on a centre and 1 point on a share nine times in ten, but another choice of orbitals often changes a share by 10 to 60% of itself, and typically moves a centre by 0.1 eV, or by 0.3 for an early metal's d and 0.7 for a metal's p."}, "notes": ["Our DFT code projects the states on free atoms' orbitals, made orthogonal by Löwdin's method, and our own script averages over energy, so counts and shares are approximate.", "A shell's centre is the mean energy of the middle 80% of its filled states, over all its element's atoms, and its marks are the means around their 10% and 90% points. Its count includes its share of the bonds, so a formally empty shell has one too.", "In our tests against measurement (in arXiv:1505.05245 and arXiv:2007.11150), r²SCAN put the d states of Zn and Cd 1.6 to 3.2 eV too high.", "Energies are from the Fermi level, and states are counted down to −12 eV, or −17 for Zn 3d. A shell may have gaps between its marks, so its centre is a mean and needn't be a level. Weight in a distant band can pull a mark far out, and the centre too.", "Densities of states are of both spins, and are converged to about 5%, except beside narrow peaks and in dips. Those at the Fermi level are averaged over about 0.1 eV, so beside a steep edge they take in its tail.", "These states are calculated without spin–orbit coupling, which would split Au 5d."], "caution": "Some of these results are doubtful; see the notes after them.", "structure": {"cell": {"a": 6.593, "b": 2.78, "c": 8.643, "beta": 93.88}, "sites": [["Cu", "1a", 0, 0, 0], ["Cu", "2m", 0.0613, 0, 0.2895], ["Cu", "2m", 0.2988, 0, 0.8362], ["Au", "2n", 0.2158, 0.5, 0.564], ["Au", "2n", 0.3227, 0.5, 0.1036], ["Zn", "2m", 0.4341, 0, 0.3576]], "relaxed_in": "r²SCAN", "starting_structure": "a calculated one from the Alexandria database"}, "values": {"filled_shells": {"Cu 3d": {"electrons_per_atom": 9.8, "centre_eV": -2.64, "lower_mark_eV": -4.2, "upper_mark_eV": -1.8}, "Au 5d": {"electrons_per_atom": 9.7, "centre_eV": -5.1, "lower_mark_eV": -6.8, "upper_mark_eV": -2.8}, "Zn 3d": {"electrons_per_atom": 10.0, "centre_eV": -7.96, "lower_mark_eV": -8.4, "upper_mark_eV": -6.8}}, "states_at_the_fermi_level_per_eV_per_atom": 0.28, "mean_states_per_eV_per_atom_in_ranges_from_the_fermi_level": {"−1.5 to 0 eV": 0.33, "−0.3 to 0 eV": 0.28, "0 to 0.3 eV": 0.28, "0 to 1.5 eV": 0.25}, "shares_at_the_fermi_level_percent": {"Cu 3d": 15, "Au 5d": 10, "the rest": 75}, "states_at_the_fermi_level_per_eV_per_atom_of_its_element": {"Cu 3d": 0.09, "Au 5d": 0.08, "Zn 3d": 0.005}}, "ground_state": {"method": "r²SCAN", "program": "our DFT code", "energy_above_hull_meV_per_atom": 81, "magnetic_order": "none"}, "notes_on_the_results": {"notes": ["Within 1.5 eV of the Fermi level the density of states, per eV and atom and averaged over about 0.1 eV, is highest (0.49) at the lower end of that range. Within 1.5 eV of the Fermi level it is lowest (0.20) at the upper end of that range.", "The rest of the states lies in shells that aren't named, such as most elements' outer s, or in no orbital, as between the atoms. At the Fermi level it is so large that the named shells are a poor description. Most metals' empty p shells aren't projected on, so their neighbours' counts and shares take in part of that weight."]}, "run_times": {"this_property": ["Our DFT code, r²SCAN single point with density of states (11 atoms, 312 k-points, 1,920-point k-mesh for the density of states): 56 s on 16 vCPUs (Intel Xeon)."]}}